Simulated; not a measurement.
{"material": "amorphous Si₅₉C₃₃H₈ at 2.323 g/cm³", "family": "covalent amorphous films", "design": {"base": "Si", "second": "C", "second_percent": 33, "third": "H", "third_percent": 8, "fourth": null, "fourth_percent": 0, "packing": 95}, "nominal_atomic_percent": {"C": 33.0, "H": 8.0, "Si": 59.0}, "method": "One cell of this glass, which learned potentials quenched from the melt and DFT then relaxed. One cell's values scatter about the glass's. Springs hindered gas molecules from forming while it was hot, and where there is Si they also hinder any O from bonding to C or H. The density is an input. So fast a quench leaves far more dangling bonds than a real film has, and the composition may really crystallise or unmix. VASP then calculated the cells in r²SCAN+rVV10 at one k-point, without spin. A cell counts as relaxed if no force is over 0.15 eV/Å. A learned potential proposes how the ions follow a strain or a field, and directions in which it slides are pinned. That can leave one cell's modulus a fifth too high. The moduli are Voigt's averages, an upper bound. Neighbours are counted within 0.4 Å of the sum of their covalent radii but not across four-membered rings, and their means are over the atoms other than hydrogen. The mean bond length averages each kind of bond's median, and leaves out bonds to hydrogen. The formation energy is from the elements' crystals and molecules, whose runs had their own cutoff and k-meshes, with no correction. The electrons' responses are plain r²SCAN's. The spectrum is of independent electrons on a finer mesh, with the empty bands raised by HSE06's shift. The index is at 633 nm, from ε∞ in a finite field, with that spectrum's dispersion. A defect's absorption can pull a cell's index below √ε∞.", "check_against_measurements": {"summary": "Against measurements on deposited films, at their measured densities, this method's mean error, and its root-mean-square error in a change, were: Young's modulus 15% high and 31% (9 cases, and 4 with no value); index 31% high and 76% (10 cases, and 7 with no value); dielectric constant κ 4% low and 23% (13 cases, and 1 with no value). Over amorphous materials of all sorts, they were 1% high and 2% for 50 bond lengths, and 1% high and 13% for 53 coordination numbers. The index did no better than predicting no change. No formation energy or thermal conductivity was compared.", "properties": {"Young's modulus": {"bar": "missed, with an error in a change of 31%, against a bar of 22% and 143% for predicting no change", "least_change_taken_as_resolved": "37%"}, "dielectric constant κ": {"bar": "missed, with an error in a change of 23%, against a bar of 15% and 40% for predicting no change", "least_change_taken_as_resolved": "27%"}, "mean bond length": {"bar": "missed, with an error in a change of 2.7% among films, against a bar of 2% and 22% for predicting no change", "least_change_taken_as_resolved": "4%"}, "mean coordination number": {"bar": "missed, with an error in a change of 13% (15% among films), against a bar of 10% and 69% for predicting no change", "least_change_taken_as_resolved": "17%"}}, "failed": {"refractive index": "an error in a change of 76%, against a bar of 3.5% and 18% for predicting no change"}}, "atoms_in_the_cell": {"C": 35, "H": 10, "Si": 63}, "density_g_per_cm3": 2.323, "youngs_modulus_gpa": 157.717, "mean_coordination": 3.857, "mean_bond_length_angstrom": 2.04, "formation_energy_ev_per_atom": 0.249, "pressure_gpa": -3.833, "bulk_modulus_gpa": 82.785, "shear_modulus_gpa": 66.689, "hse06_gap_between_levels_at_gamma_ev": 0.454, "failures": ["It gave no response to a field. The electrons didn't reach self-consistency."], "structure_from_the_learned_potential": {"cubic_cell_side_angstrom": 11.629, "positions_angstrom": {"C": [[8.63, 9.656, 7.96], [7.464, 8.747, 5.202], [6.418, 10.857, 10.006], [5.856, 6.313, 6.896], [5.354, 9.697, 7.312], [7.221, 3.498, 7.297], [2.975, 5.402, 6.581], [10.43, 8.454, 4.373], [7.097, 7.762, 2.278], [5.174, 0.893, 7.475], [3.962, 7.289, 8.993], [10.884, 0.647, 8.067], [9.544, 11.12, 5.594], [0.572, 3.256, 8.395], [6.286, 2.255, 10.077], [9.149, 3.207, 9.396], [6.456, 5.129, 9.628], [11.52, 2.895, 2.464], [9.67, 11.188, 10.48], [8.809, 10.165, 2.871], [9.14, 6.168, 8.398], [11.142, 9.668, 1.355], [10.311, 8.23, 10.004], [8.162, 9.119, 0.254], [3.739, 3.896, 8.79], [2.246, 1.23, 7.886], [11.42, 5.145, 10.202], [1.074, 10.589, 9.829], [0.243, 1.683, 5.327], [7.029, 7.776, 9.603], [11.244, 1.876, 11.062], [0.092, 9.322, 7.166], [7.978, 0.769, 8.003], [5.13, 8.634, 0.129], [8.768, 6.036, 0.011]], "H": [[8.918, 2.399, 3.076], [1.059, 7.35, 5.522], [6.678, 6.895, 6.466], [4.615, 4.035, 11.376], [1.32, 7.903, 9.216], [11.326, 5.617, 1.207], [0.335, 10.694, 4.564], [1.567, 0.045, 2.487], [1.997, 2.204, 0.944], [2.313, 2.262, 10.444]], "Si": [[3.85, 0.174, 0.666], [6.068, 4.552, 6.3], [1.382, 9.104, 1.424], [4.958, 9.929, 1.508], [6.566, 1.924, 8.188], [3.914, 3.869, 6.816], [5.68, 0.702, 10.886], [2.344, 10.147, 11.171], [5.53, 11.248, 6.072], [10.426, 5.988, 6.97], [10.149, 8.667, 2.613], [0.262, 8.932, 9.063], [6.698, 7.54, 4.063], [4.142, 6.657, 6.033], [2.454, 11.163, 8.586], [3.333, 11.16, 4.89], [5.197, 3.815, 10.023], [0.636, 2.789, 0.799], [1.972, 9.839, 6.763], [7.368, 9.617, 1.898], [9.897, 9.541, 11.345], [8.181, 11.037, 9.214], [5.814, 7.13, 1.066], [2.287, 2.705, 9.032], [8.366, 4.386, 0.94], [2.934, 5.67, 8.402], [8.087, 2.665, 10.882], [9.369, 4.637, 4.923], [3.293, 9.322, 3.141], [11.342, 7.918, 5.837], [7.136, 9.402, 6.792], [3.861, 8.464, 7.373], [10.986, 0.199, 4.575], [4.153, 5.859, 2.062], [5.769, 6.678, 8.716], [2.339, 6.84, 0.656], [9.648, 0.984, 0.136], [0.583, 5.141, 8.438], [8.555, 2.817, 6.106], [2.735, 0.896, 2.919], [9.433, 1.875, 8.032], [8.028, 4.595, 8.623], [10.193, 11.284, 2.231], [8.004, 0.473, 6.102], [8.612, 7.503, 1.225], [0.915, 2.294, 3.774], [10.039, 6.329, 10.213], [11.313, 0.282, 9.869], [7.076, 6.334, 10.886], [6.633, 9.142, 10.764], [4.343, 7.323, 3.855], [8.727, 8.0, 8.84], [3.612, 8.123, 10.71], [10.948, 3.341, 9.847], [0.703, 5.14, 0.204], [7.11, 5.198, 4.308], [9.844, 3.555, 2.797], [0.538, 1.72, 7.176], [10.283, 10.585, 7.205], [6.284, 4.575, 2.216], [8.996, 9.59, 4.618], [3.589, 1.49, 6.668], [4.967, 10.998, 8.629]]}}, "structure_relaxed_by_dft": {"cubic_cell_side_angstrom": 11.629, "positions_angstrom": {"C": [[8.625, 9.651, 7.952], [7.476, 8.722, 5.202], [6.406, 10.854, 10.016], [5.852, 6.317, 6.87], [5.354, 9.708, 7.303], [7.237, 3.51, 7.3], [2.965, 5.424, 6.584], [10.439, 8.447, 4.374], [7.119, 7.758, 2.271], [5.176, 0.923, 7.471], [3.957, 7.296, 8.985], [10.887, 0.637, 8.066], [9.542, 11.123, 5.589], [0.566, 3.245, 8.407], [6.283, 2.259, 10.095], [9.148, 3.2, 9.411], [6.444, 5.133, 9.618], [11.49, 2.91, 2.446], [9.662, 11.197, 10.47], [8.831, 10.137, 2.866], [9.143, 6.161, 8.412], [11.134, 9.671, 1.354], [10.311, 8.232, 9.998], [8.159, 9.115, 0.246], [3.728, 3.892, 8.79], [2.243, 1.24, 7.878], [11.428, 5.139, 10.222], [1.081, 10.591, 9.82], [0.224, 1.697, 5.322], [7.023, 7.782, 9.591], [11.249, 1.867, 11.077], [0.099, 9.306, 7.156], [7.966, 0.759, 7.985], [5.115, 8.628, 0.153], [8.762, 6.035, 11.626]], "H": [[8.869, 2.415, 3.075], [1.067, 7.329, 5.511], [6.68, 6.892, 6.446], [4.58, 4.054, 11.368], [1.311, 7.878, 9.238], [11.36, 5.604, 1.233], [0.387, 10.69, 4.661], [1.57, 11.609, 2.418], [2.007, 2.178, 1.009], [2.317, 2.241, 10.465]], "Si": [[3.819, 0.144, 0.654], [6.062, 4.538, 6.308], [1.381, 9.113, 1.419], [4.983, 9.945, 1.53], [6.576, 1.937, 8.187], [3.905, 3.904, 6.822], [5.655, 0.695, 10.854], [2.343, 10.132, 11.169], [5.545, 11.274, 6.053], [10.455, 5.995, 7.002], [10.144, 8.628, 2.603], [0.259, 8.917, 9.055], [6.694, 7.543, 4.044], [4.131, 6.672, 6.039], [2.431, 11.178, 8.56], [3.33, 11.194, 4.906], [5.18, 3.828, 10.017], [0.654, 2.784, 0.796], [1.974, 9.842, 6.747], [7.39, 9.604, 1.898], [9.889, 9.549, 11.335], [8.174, 11.032, 9.209], [5.843, 7.122, 1.052], [2.288, 2.702, 9.047], [8.384, 4.396, 0.917], [2.908, 5.678, 8.407], [8.095, 2.636, 10.896], [9.385, 4.671, 4.922], [3.274, 9.336, 3.12], [11.344, 7.885, 5.834], [7.12, 9.355, 6.811], [3.849, 8.475, 7.361], [11.002, 0.175, 4.575], [4.148, 5.878, 2.107], [5.768, 6.677, 8.692], [2.357, 6.826, 0.642], [9.653, 0.964, 0.155], [0.601, 5.138, 8.466], [8.598, 2.841, 6.124], [2.687, 0.906, 2.852], [9.438, 1.853, 8.047], [8.022, 4.597, 8.629], [10.227, 11.255, 2.241], [8.032, 0.515, 6.077], [8.643, 7.492, 1.212], [0.854, 2.3, 3.764], [10.043, 6.321, 10.214], [11.312, 0.281, 9.867], [7.08, 6.338, 10.86], [6.628, 9.134, 10.768], [4.317, 7.356, 3.892], [8.726, 7.996, 8.842], [3.615, 8.135, 10.696], [10.949, 3.339, 9.863], [0.726, 5.123, 0.211], [7.111, 5.182, 4.342], [9.813, 3.571, 2.802], [0.539, 1.72, 7.181], [10.283, 10.585, 7.2], [6.284, 4.661, 2.226], [9.018, 9.581, 4.617], [3.592, 1.547, 6.683], [4.957, 11.018, 8.611]]}}, "run_times": ["melt and quenches on learned NEPs in LAMMPS, and an anneal on PET-MAD-S 1.6, 6 runs (103 to 108 atoms): 4,305 to 4,948 s each on 4 vCPUs (AMD EPYC).", "r²SCAN+rVV10 relaxation in VASP, 6 runs (103 to 108 atoms): 347 to 825 s each on 16 vCPUs (AMD EPYC, Intel Xeon).", "r²SCAN response to a field in VASP, 3 runs (103 to 105 atoms): 1,563 to 2,139 s each on 16 vCPUs (AMD EPYC).", "r²SCAN+rVV10 force constants in VASP, 3 runs (103 to 105 atoms): 415 to 915 s each on 16 vCPUs (AMD EPYC, Intel Xeon).", "r²SCAN+rVV10 elastic constants in VASP, 6 runs (103 to 108 atoms): 831 to 1,764 s each on 16 vCPUs (AMD EPYC, Intel Xeon).", "HSE06 levels in VASP, 4 runs (103 to 108 atoms): 100 to 107 s each on 16 vCPUs (AMD EPYC).", "r²SCAN optical spectrum in VASP, 4 runs (103 to 108 atoms): 448 to 660 s each on 16 vCPUs (AMD EPYC).", "r²SCAN response to a field in VASP, with no result: 8,386 s on 16 vCPUs (AMD EPYC)."]}